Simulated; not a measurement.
{"case": "C in place of Si at the interface of Pt₂Si(001) on Si(001)", "method": "The results below are calculated by density functional theory, and not measured. Each follows the name of its functional. The learned potential PET-MAD relaxed 225 starting structures. From its lowest, r²SCAN in our DFT code (PAW, 500 eV, Gaussian smearing of 0.1 eV) relaxed 13 to 0.02 eV/Å on a shifted 3×3 k-mesh, and gave the listed sites' values on 6×6. The slab has a dipole correction. Its two ends are held, at the distance that PET-MAD's relaxation or else the clean cell gave, unless r²SCAN's stress across it was over 0.3 GPa and so reset that. HSE06, also in our DFT code, ran on the whole cell at r²SCAN's structures. Its value is its difference from r²SCAN on 4×4, added to r²SCAN's. Taking that on 3×3 instead moves the energies and shifts that are given by up to 0.01 eV. For 3 of HSE06's sites our DFT code warned that a state with a gap or unpaired electrons might lie lower, which wasn't pursued. Band edges are the bulk crystal's in the same functional, placed in the cell by the potential at its atoms. For the lower density, only each region's lowest site, and any undistorted rival of a distorted one, were relaxed again by r²SCAN in a wider cell, with spin where they had it and values on 3×3. The meshes leave a change of under about 0.03 eV between the densities unresolved. A site has spin only where a moment is given. Nothing has spin–orbit coupling.", "check_against_measurements": "This method failed its check against measurements: r²SCAN missed 14 segregation and partition energies at silicides and germanides by 0.46 eV (root mean square), against 0.28 eV for guessing zero, though nearly all of those rest on one study each and about half weren't at equilibrium. Its shifts at the lowest site missed 22 measured changes in the effective barrier, mostly at unknown densities of dopant, by 0.26 eV, against 0.29 eV for guessing no change, and had the right sign for only 11 of the 15 that were 0.1 eV or more. No measurement tested the segregation energy from the semiconductor's interior, which site is lowest, the barriers themselves, or any value in HSE06 or at the lower density.", "numerical_checks": "In 24 cases at contacts, r²SCAN single points in VASP came within 0.08 eV of our DFT code's for one segregation energy each and any shift, and a finer k-mesh moved those by up to 0.04 eV. A longer search found no lower site for that energy but for a form of Se in Si that only a dense sheet can take. A slab thinner by a fifth moved four dopants' energies at one contact by up to 0.07 eV from the semiconductor's interior and 0.13 eV from the metal's.", "limits": "This is one ordered interface at 0 K, with one dopant atom in each cell. It has no steps, dislocations, vacancies, clusters or second phases, which can dominate a real sample, and nothing tests whether so much of the dopant would dissolve.", "interface": "Calculated figures here are r²SCAN's, unless another method is named. Pt₂Si (ThH₂ type, space group I4/mmm, with a = 3.94 and c = 5.96 Å before straining) is laid with its (001) face on Si(001), and its [1 0 0] direction along the semiconductor's [1 1 0]. The semiconductor has r²SCAN's own lattice, and the contact is strained to fit it, by −2.4% both along that direction and across it. That leaves it under a mean compression of 6.2 GPa, which a relaxed film lacks. That stress raises a dopant's energy inside the contact by about 0.19 eV for each 5 Å³ that it adds, and does the opposite for one that shrinks the crystal. This orientation was picked because it fits a small cell, and needn't be the one in which a real film grows. The Si ends in a plane of 4 Si, with 2 bonds between those atoms. The next plane has 4 Si, and the one over it 8 Pt. The bonds from the semiconductor to the contact, up to 1.2 times the sum of the covalent radii, are 4 Si–Si of 2.35 Å. The slab has 30 Å of the semiconductor under 15 Å of the contact. The contact's far face is held on the strained crystal's sites, and is bare. Hydrogen closes every bond of the semiconductor's far face. The learned potential PET-MAD searched over where each crystal ends and how the two lie, with single atoms of Pt and Si added or removed, and r²SCAN relaxed 10 of its lowest structures. The lowest of those was taken. Short anneals with that potential then found no lower arrangement of the same atoms. The search may have missed a lower structure, and kept only abrupt ones, so any mixing or further reaction of the two crystals is left out. The structure wasn't compared with a measured one.", "definitions": "The segregation energy is that of the cell with C on the lowest site found at the interface, less that with it on the lowest found in one side's interior, both in place of Si. It is negative where the dopant prefers the interface, which reaches from about 4.1 Å under the boundary to 3.3 Å over it. The boundary is the height at which Si, below, meets Pt₂Si. The energies in sites count from that lowest site at the interface. Every cell is neutral and has one dopant, so in an interior too the dopants form a sheet. Its carriers can pass to the other side, 1 to 2 nm away, so that reference isn't a bulk crystal's at a set Fermi level. The shift is the doped cell's barrier for electrons less the clean cell's, from the electrostatic potential at the deep atoms of each side, so that it includes any band bending in the first 1 to 2 nm. The barrier for holes changes by as much the other way. A barrier lies between the Fermi level and a band edge of bulk Si, and is negative where the Fermi level is in that band. C was also tried in place of Pt or as an interstitial, with DFT only where the potential put that near the lowest. Sites that replace different atoms are compared at the chemical potentials that the crystals Si and Pt₂Si set.", "warnings": ["Some of these results are doubtful; see the notes after them."], "dopant_density_in_1e14_per_cm2": 1.69, "segregation_energy_eV": {"from the interior of Si": {"r2SCAN": -0.35, "HSE06": -0.36}, "from the interior of Pt₂Si": {"r2SCAN": -3.88, "HSE06": -4.08}}, "electron_barrier_shift_eV": {"r2SCAN": 0.1, "HSE06": 0.09}, "lowest_site_at_the_interface": {"relaxed_in": "r2SCAN", "place": "the third atomic layer of Si", "sort": "in place of Si", "height_over_the_boundary_A": -3.8, "neighbours": "4 Si at 2.00 to 2.01 Å", "replaces_atom": 86}, "partition_energy_eV": {"inside Pt₂Si less inside Si": {"r2SCAN": 3.53, "HSE06": 3.72}}, "barriers_eV": {"r2SCAN": {"clean": {"for electrons": 0.17, "for holes": 0.61}, "doped": {"for electrons": 0.27, "for holes": 0.51}}, "HSE06": {"clean": {"for electrons": 0.29, "for holes": 0.86}, "doped": {"for electrons": 0.38, "for holes": 0.77}}}, "at_a_lower_density_in_r2SCAN": {"dopant_density_in_1e14_per_cm2": 0.84, "segregation_energy_eV": {"from the interior of Si": -0.42, "from the interior of Pt₂Si": -4.08}, "electron_barrier_shift_eV": 0.02, "neighbours_at_the_interface": "4 Si at 1.98 to 1.99 Å"}, "over_all_sorts_of_site_in_r2SCAN": {"lowest_sort": {"at the interface": "in place of Si", "inside Si": "in place of Si", "inside Pt₂Si": "in place of Pt"}, "segregation_energy_eV": {"from the interior of Si": -0.35, "from the interior of Pt₂Si": -2.66}, "electron_barrier_shift_eV": 0.1}, "sites": [{"relaxed_in": "r2SCAN", "place": "the interior of Si", "sort": "in place of Si", "height_over_the_boundary_A": -14.6, "neighbours": "4 Si at 2.02 to 2.03 Å", "replaces_atom": 54, "counts_as_the_interface": false, "energy_eV": {"r2SCAN": 0.35, "HSE06": 0.36}}, {"relaxed_in": "r2SCAN", "place": "the seventh atomic layer of Si", "sort": "in place of Si", "height_over_the_boundary_A": -9.2, "neighbours": "4 Si at 2.01 to 2.02 Å", "replaces_atom": 58, "counts_as_the_interface": false, "energy_eV": {"r2SCAN": 0.23}}, {"relaxed_in": "r2SCAN", "place": "the third atomic layer of Si", "sort": "in place of Si", "height_over_the_boundary_A": -3.8, "neighbours": "4 Si at 2.00 to 2.01 Å", "replaces_atom": 86, "counts_as_the_interface": true, "energy_eV": {"r2SCAN": 0.0, "HSE06": 0.0}, "electron_barrier_shift_eV": {"r2SCAN": 0.1, "HSE06": 0.09}}, {"relaxed_in": "r2SCAN", "place": "the third atomic layer of Si", "sort": "in place of Si", "height_over_the_boundary_A": -3.6, "neighbours": "4 Si at 2.04 to 2.07 Å", "replaces_atom": 80, "counts_as_the_interface": true, "energy_eV": {"r2SCAN": 0.98}, "electron_barrier_shift_eV": {"r2SCAN": 0.03}}, {"relaxed_in": "r2SCAN", "place": "the second atomic layer of Si", "sort": "in place of Si", "height_over_the_boundary_A": -2.4, "neighbours": "4 Si at 2.00 to 2.04 Å", "replaces_atom": 81, "counts_as_the_interface": true, "energy_eV": {"r2SCAN": 0.37}, "electron_barrier_shift_eV": {"r2SCAN": 0.06}}, {"relaxed_in": "r2SCAN", "place": "the first atomic layer of Si", "sort": "in place of Si", "height_over_the_boundary_A": -1.1, "neighbours": "4 Si at 1.98 to 2.04 Å", "replaces_atom": 82, "counts_as_the_interface": true, "energy_eV": {"r2SCAN": 0.35}, "electron_barrier_shift_eV": {"r2SCAN": -0.04}}, {"relaxed_in": "r2SCAN", "place": "the interior of Pt₂Si", "sort": "in place of Pt", "height_over_the_boundary_A": 8.6, "neighbours": "3 Si at 1.93 to 1.99 Å and 2 Pt at 2.21 to 2.22 Å", "replaces_atom": 125, "moved_off_that_site_A": 0.7, "largest_move_of_another_atom_A": 1.0, "counts_as_the_interface": false, "energy_eV": {"r2SCAN": 2.66}}, {"relaxed_in": "r2SCAN", "place": "the interior of Pt₂Si", "sort": "in place of Si", "height_over_the_boundary_A": 10.6, "neighbours": "4 Pt at 2.00 to 2.07 Å", "replaces_atom": 140, "moved_off_that_site_A": 0.7, "counts_as_the_interface": false, "energy_eV": {"r2SCAN": 3.89}}, {"relaxed_in": "r2SCAN", "place": "the interior of Pt₂Si", "sort": "in place of Si", "height_over_the_boundary_A": 10.7, "neighbours": "5 Pt at 2.06 to 2.28 Å", "replaces_atom": 130, "moved_off_that_site_A": 0.6, "counts_as_the_interface": false, "energy_eV": {"r2SCAN": 3.88, "HSE06": 4.08}}], "change_in_an_electrons_potential_energy": {"about": "In r²SCAN, with the dopant on that lowest site: the median over the other atoms in slices of 4 Å, against the deep atoms of Si.", "height_over_the_boundary_A": [-30, -25, -21, -18, -15, -11, -6, -2, 2, 6, 10, 14, 16], "eV": [0.0, 0.0, 0.0, 0.0, 0.01, 0.0, 0.04, 0.04, -0.1, -0.1, -0.1, -0.1, -0.1]}, "structures": {"about": "Cartesian positions in Å, both relaxed in r²SCAN. The doped one has the lowest site at the interface, and began from PET-MAD's relaxed structure. Atoms count from 1.", "cell": [[7.6993, 0.0, 0.0], [0.0, 7.6993, 0.0], [0.0, 0.0, 61.5656]], "boundary_z": 38.73, "held_atoms": [1, 2, 9, 10, 17, 18, 25, 26, 33, 34, 35, 36, 37, 38, 39, 40, 131, 132, 134, 141, 142, 144, 151, 152, 154, 161, 162, 164], "clean": ["Si 3.554 3.857 7.873", "Si 3.902 5.782 9.159", "Si 5.823 1.932 10.519", "Si 5.786 3.857 11.879", "Si 0.012 0.007 13.241", "Si 0.014 1.933 14.602", "Si 1.939 5.781 15.964", "Si 1.939 0.008 17.325", "Si 3.554 0.007 7.873", "Si 3.902 1.932 9.159", "Si 5.823 5.782 10.519", "Si 5.786 0.007 11.880", "Si 0.012 3.857 13.240", "Si 0.014 5.782 14.602", "Si 1.939 1.933 15.964", "Si 1.939 3.857 17.327", "Si 7.404 3.857 7.874", "Si 0.053 5.782 9.159", "Si 1.973 1.932 10.519", "Si 1.937 3.857 11.879", "Si 3.861 0.007 13.241", "Si 3.864 1.933 14.602", "Si 5.789 5.781 15.964", "Si 5.789 0.008 17.325", "Si 7.404 0.008 7.873", "Si 0.053 1.932 9.159", "Si 1.973 5.782 10.519", "Si 1.937 0.007 11.880", "Si 3.861 3.857 13.240", "Si 3.864 5.782 14.602", "Si 5.789 1.933 15.964", "Si 5.789 3.857 17.327", "H 2.081 3.857 7.671", "H 4.121 3.857 6.500", "H 2.081 0.006 7.672", "H 4.120 0.007 6.500", "H 0.270 3.857 6.500", "H 5.930 3.857 7.672", "H 5.931 0.008 7.671", "H 0.271 0.008 6.500", "Si 3.864 3.857 18.689", "Si 3.864 5.784 20.050", "Si 5.789 1.930 21.412", "Si 5.789 3.857 22.768", "Si 0.015 0.008 24.143", "Si 0.015 1.940 25.497", "Si 1.940 5.771 26.859", "Si 1.940 0.008 28.198", "Si 3.865 3.858 29.614", "Si 3.864 0.008 18.686", "Si 3.864 1.931 20.050", "Si 5.789 5.785 21.411", "Si 5.789 0.008 22.779", "Si 0.015 3.858 24.128", "Si 0.015 5.775 25.497", "Si 1.940 1.944 26.859", "Si 1.940 3.858 28.243", "Si 3.865 0.008 29.550", "Si 0.014 3.857 18.689", "Si 0.015 5.784 20.050", "Si 1.940 1.930 21.412", "Si 1.940 3.857 22.768", "Si 3.864 0.008 24.143", "Si 3.865 1.940 25.497", "Si 5.789 5.771 26.859", "Si 5.790 0.008 28.198", "Si 0.015 3.857 29.614", "Si 0.015 0.008 18.686", "Si 0.015 1.931 20.050", "Si 1.939 5.785 21.412", "Si 1.940 0.008 22.779", "Si 3.865 3.857 24.128", "Si 3.865 5.774 25.497", "Si 5.790 1.944 26.859", "Si 5.790 3.857 28.243", "Si 0.015 0.008 29.550", "Si 3.865 5.817 30.943", "Si 5.790 1.885 32.304", "Si 5.790 3.858 33.565", "Si 0.015 0.008 35.160", "Si 0.015 2.047 36.388", "Si 1.940 5.076 37.621", "Si 3.865 1.898 30.943", "Si 5.790 5.830 32.304", "Si 5.790 0.008 33.762", "Si 0.015 3.858 34.889", "Si 0.015 5.670 36.389", "Si 1.940 2.640 37.621", "Pt 3.865 1.942 41.278", "Pt 1.940 0.008 41.186", "Si 1.940 2.001 39.883", "Pt 1.940 3.857 44.383", "Pt 0.015 1.922 44.335", "Si 0.015 3.857 42.878", "Pt 3.865 5.774 41.278", "Pt 1.940 3.858 41.383", "Si 1.940 5.714 39.883", "Pt 1.940 0.008 44.294", "Pt 0.015 5.792 44.334", "Si 0.015 0.008 42.795", "Si 0.015 5.817 30.943", "Si 1.940 1.885 32.305", "Si 1.940 3.858 33.565", "Si 3.865 0.008 35.160", "Si 3.865 2.046 36.388", "Si 5.790 5.077 37.621", "Si 0.016 1.898 30.943", "Si 1.940 5.831 32.304", "Si 1.940 0.008 33.763", "Si 3.865 3.858 34.889", "Si 3.865 5.670 36.388", "Si 5.790 2.640 37.621", "Pt 0.015 1.942 41.278", "Pt 5.789 0.008 41.186", "Si 5.790 2.001 39.883", "Pt 5.790 3.857 44.382", "Pt 3.865 1.922 44.335", "Si 3.865 3.857 42.878", "Pt 0.015 5.774 41.278", "Pt 5.789 3.858 41.383", "Si 5.789 5.714 39.883", "Pt 5.790 0.008 44.294", "Pt 3.865 5.792 44.334", "Si 3.865 0.008 42.795", "Pt 3.865 5.785 47.395", "Pt 1.940 3.857 47.384", "Si 1.940 5.806 45.875", "Pt 1.940 0.007 50.466", "Pt 0.015 5.782 50.455", "Si 0.015 0.007 48.942", "Pt 0.015 1.932 53.533", "Pt 5.790 0.007 53.533", "Si 5.790 1.941 52.008", "Si 3.866 3.856 55.066", "Pt 3.865 1.929 47.395", "Pt 1.940 0.007 47.409", "Si 1.940 1.908 45.875", "Pt 1.940 3.857 50.441", "Pt 0.015 1.932 50.455", "Si 0.015 3.857 48.928", "Pt 0.015 5.781 53.533", "Pt 5.790 3.857 53.533", "Si 5.790 5.773 52.008", "Si 3.866 0.006 55.066", "Pt 0.015 5.785 47.395", "Pt 5.790 3.857 47.384", "Si 5.790 5.806 45.875", "Pt 5.790 0.007 50.466", "Pt 3.865 5.782 50.455", "Si 3.865 0.007 48.942", "Pt 3.865 1.932 53.533", "Pt 1.940 0.007 53.533", "Si 1.940 1.941 52.008", "Si 0.016 3.856 55.066", "Pt 0.015 1.929 47.395", "Pt 5.790 0.007 47.409", "Si 5.790 1.908 45.875", "Pt 5.790 3.857 50.441", "Pt 3.865 1.932 50.455", "Si 3.865 3.857 48.928", "Pt 3.865 5.781 53.533", "Pt 1.940 3.857 53.533", "Si 1.940 5.773 52.008", "Si 0.016 0.006 55.066"], "doped": ["Si 3.554 3.857 8.100", "Si 3.902 5.782 9.385", "Si 5.823 1.932 10.745", "Si 5.786 3.857 12.105", "Si 0.011 0.007 13.466", "Si 0.014 1.931 14.828", "Si 1.939 5.781 16.189", "Si 1.939 0.006 17.550", "Si 3.554 0.007 8.100", "Si 3.902 1.932 9.385", "Si 5.823 5.781 10.745", "Si 5.786 0.007 12.105", "Si 0.011 3.856 13.466", "Si 0.014 5.781 14.828", "Si 1.939 1.931 16.189", "Si 1.939 3.856 17.550", "Si 7.404 3.857 8.100", "Si 0.053 5.782 9.385", "Si 1.973 1.932 10.745", "Si 1.936 3.857 12.105", "Si 3.861 0.007 13.466", "Si 3.863 1.931 14.827", "Si 5.787 5.781 16.189", "Si 5.787 0.006 17.551", "Si 7.404 0.008 8.100", "Si 0.053 1.932 9.385", "Si 1.973 5.782 10.745", "Si 1.936 0.007 12.105", "Si 3.861 3.856 13.465", "Si 3.863 5.781 14.827", "Si 5.787 1.931 16.189", "Si 5.787 3.856 17.550", "H 2.081 3.857 7.897", "H 4.121 3.857 6.727", "H 2.081 0.006 7.898", "H 4.120 0.007 6.726", "H 0.270 3.857 6.727", "H 5.930 3.857 7.898", "H 5.931 0.008 7.897", "H 0.271 0.008 6.727", "Si 3.863 3.855 18.913", "Si 3.863 5.779 20.277", "Si 5.791 1.930 21.636", "Si 5.794 3.855 22.998", "Si 0.013 0.005 24.363", "Si 0.013 1.925 25.733", "Si 1.951 5.781 27.083", "Si 1.969 0.006 28.447", "Si 3.862 3.855 29.812", "Si 3.863 0.006 18.915", "Si 3.863 1.931 20.277", "Si 5.791 5.780 21.635", "Si 5.790 0.005 22.997", "Si 0.013 3.855 24.373", "Si 0.013 5.786 25.734", "Si 1.951 1.929 27.083", "Si 1.942 3.855 28.443", "Si 3.862 0.006 29.878", "Si 0.013 3.856 18.911", "Si 0.014 5.781 20.271", "Si 1.935 1.931 21.635", "Si 1.932 3.855 22.998", "Si 3.863 0.006 24.354", "Si 3.863 1.934 25.709", "Si 5.774 5.781 27.083", "Si 5.755 0.005 28.448", "Si 0.012 3.856 29.795", "Si 0.013 0.006 18.910", "Si 0.013 1.930 20.271", "Si 1.935 5.780 21.636", "Si 1.936 0.006 22.997", "Si 3.863 3.855 24.347", "Si 3.863 5.776 25.708", "Si 5.774 1.929 27.083", "Si 5.782 3.855 28.442", "Si 0.012 0.006 29.740", "Si 3.862 5.740 31.223", "Si 5.840 1.943 32.529", "Si 6.047 3.856 33.900", "Si 0.013 0.006 35.230", "Si 0.013 2.274 36.252", "Si 1.913 5.059 37.623", "Si 3.863 1.971 31.222", "Si 5.839 5.768 32.530", "Si 5.793 0.006 33.875", "C 0.012 3.857 35.011", "Si 0.013 5.437 36.251", "Si 1.913 2.653 37.623", "Pt 3.864 1.940 41.242", "Pt 1.937 0.006 41.187", "Si 1.909 1.997 39.880", "Pt 1.943 3.856 44.381", "Pt 0.015 1.921 44.347", "Si 0.015 3.856 42.888", "Pt 3.864 5.772 41.242", "Pt 1.938 3.856 41.379", "Si 1.908 5.715 39.880", "Pt 1.944 0.006 44.295", "Pt 0.015 5.790 44.347", "Si 0.015 0.006 42.810", "Si 0.012 5.812 31.114", "Si 1.885 1.944 32.529", "Si 1.679 3.856 33.900", "Si 3.862 0.007 35.257", "Si 3.863 2.040 36.472", "Si 5.813 5.059 37.624", "Si 0.012 1.899 31.114", "Si 1.884 5.769 32.529", "Si 1.932 0.007 33.875", "Si 3.863 3.857 34.994", "Si 3.863 5.672 36.472", "Si 5.813 2.653 37.624", "Pt 0.015 1.939 41.308", "Pt 5.792 0.006 41.187", "Si 5.820 1.997 39.880", "Pt 5.786 3.856 44.381", "Pt 3.865 1.922 44.320", "Si 3.865 3.856 42.861", "Pt 0.015 5.773 41.309", "Pt 5.791 3.855 41.379", "Si 5.820 5.715 39.880", "Pt 5.786 0.006 44.295", "Pt 3.865 5.790 44.320", "Si 3.865 0.006 42.779", "Pt 3.865 5.784 47.399", "Pt 1.941 3.856 47.385", "Si 1.949 5.804 45.874", "Pt 1.940 0.007 50.465", "Pt 0.016 5.781 50.449", "Si 0.015 0.007 48.939", "Pt 0.016 1.932 53.533", "Pt 5.790 0.007 53.533", "Si 5.793 1.940 52.009", "Si 3.866 3.856 55.066", "Pt 3.865 1.928 47.399", "Pt 1.941 0.007 47.408", "Si 1.949 1.908 45.874", "Pt 1.941 3.857 50.442", "Pt 0.016 1.932 50.449", "Si 0.015 3.856 48.925", "Pt 0.016 5.781 53.533", "Pt 5.790 3.857 53.533", "Si 5.793 5.774 52.008", "Si 3.866 0.006 55.066", "Pt 0.015 5.784 47.388", "Pt 5.788 3.856 47.385", "Si 5.781 5.804 45.874", "Pt 5.790 0.007 50.465", "Pt 3.865 5.782 50.458", "Si 3.865 0.007 48.944", "Pt 3.865 1.932 53.533", "Pt 1.940 0.007 53.533", "Si 1.938 1.940 52.008", "Si 0.016 3.856 55.066", "Pt 0.015 1.928 47.388", "Pt 5.789 0.007 47.408", "Si 5.781 1.908 45.874", "Pt 5.790 3.857 50.442", "Pt 3.865 1.931 50.458", "Si 3.865 3.856 48.931", "Pt 3.865 5.781 53.533", "Pt 1.940 3.857 53.533", "Si 1.938 5.774 52.008", "Si 0.016 0.006 55.066"]}, "notes_on_the_results": {"warnings": ["In r²SCAN the fit leaves Pt₂Si under a mean pressure of 6.2 GPa, which can move a misfitting dopant's energy there by tenths of an eV from a relaxed film's.", "In r²SCAN a site about halfway to the interior of Si differs from the like site there by −0.12 eV, so that reference depends on its depth or its neighbours.", "Inside Pt₂Si, r²SCAN puts C 1.22 eV lower in place of Pt, so the main value from there isn't counted from its lowest site.", "In r²SCAN the segregation energy from Pt₂Si changes by −0.20 eV at the lower density, so the main value isn't a lone dopant's."]}, "run_times": ["r²SCAN relaxation in our DFT code, 22 runs (164 to 328 atoms): 177 to 833 s each on 16 vCPUs (AMD EPYC, Intel Xeon).", "search of the dopant's sites with the learned potential PET-MAD (164 atoms): 698 s on 16 vCPUs (AMD EPYC).", "r²SCAN single point in our DFT code, 24 runs (2 to 164 atoms): 3 to 648 s each on 16 vCPUs (AMD EPYC).", "HSE06 single point in our DFT code, 4 runs (164 atoms): 384 to 649 s each on 60 vCPUs (AMD EPYC, Intel Xeon).", "HSE06 single point in our DFT code, 4 runs (164 atoms): 344 to 411 s each on 32 vCPUs (AMD EPYC).", "r²SCAN single point in our DFT code, 4 runs (328 atoms): 191 to 366 s each on 32 vCPUs (AMD EPYC).", "r²SCAN band edges of a bulk crystal in our DFT code, 2 runs (2 atoms): 5 s each on 16 vCPUs (AMD EPYC).", "HSE06 band edges of a bulk crystal in our DFT code (2 atoms): 7 s on 16 vCPUs (AMD EPYC)."]}